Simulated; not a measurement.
{"formula": "Mo2Co5Ir", "space_group": "Amm2", "property": "magnetic moments under pressure", "method": {"name": "r²SCAN, from cells of slightly less and more volume with the shape and atoms relaxed, at 0 K", "program": "dft", "known_error": "In our tests of r²SCAN on three strongly magnetic metals, the net moment's fall with pressure was within 12% of the measured one in two of them, but three times too small in YFe₂, and in 29 crystals whose d ln m/d ln V was 1 or more, another meta-GGA found no magnetic order in half, and typically differed by a factor of two in the rest."}, "notes": ["The values leave out spin–orbit coupling.", "The remaining notes are on the crystal's structure and ground state.", "r²SCAN puts the magnetic metals Cr, Fe and Co too low in energy beside many of their compounds, so one that has been made can seem unstable, most of all where that element is among its competing phases.", "r²SCAN can give a metal moments that are too large, or that the real one lacks, and can choose the wrong order."], "values": {"log_moment_slope_with_log_volume": 2.75, "hydrostatic_bulk_modulus_GPa": 239}, "structure": {"cell": {"a": 4.176, "b": 5.248, "c": 8.848}, "sites": [["Mo", "2a", 0, 0, 0], ["Mo", "2b", 0.5, 0, 0.3286], ["Co", "2a", 0, 0, 0.5001], ["Co", "4d", 0, 0.2475, 0.2409], ["Co", "4e", 0.5, 0.2446, 0.579], ["Ir", "2b", 0.5, 0, 0.8226]], "relaxed_in": "r²SCAN", "starting_structure": "a calculated one from the Open Quantum Materials Database"}, "ground_state": {"method": "r²SCAN", "program": "dft", "energy_above_hull_meV_per_atom": 107, "magnetic_order": "antiferromagnetic"}, "notes_on_the_results": {"notes": ["With 2% less and more volume (steps of 0.02 in ln V), and the shape and atoms relaxed, in the same magnetic order, the pressure changes by +5.01 and −4.54 GPa, which is a bulk modulus of 239 GPa. Each 1% of volume changes a by 0.35%, b by 0.37% and c by 0.28%.", "The integral of the spin density's size, which is 0.96 μB per atom, changes by −5.61% when squeezed and by +5.40% when stretched, so d ln m/d ln V is 2.75."]}, "run_times": {"this_property": ["r²SCAN relaxation in a fixed cell, 6 runs (16 atoms, 448 k-points, spin-polarised): from 46 s (4 steps) to 2.1 min (2 steps) on 16 vCPUs, summing to 7.5 min."]}}